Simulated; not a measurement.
{"formula": "La3Te4", "space_group": "I-43d", "property": "relaxed structure and ground state", "method": {"name": "B3LYP", "program": "dft", "in_general": "The crystal is relaxed with density functional theory in a plane-wave PAW code, using B3LYP, a hybrid functional that was fitted to molecules, with a fifth of exact exchange, with spin. DFT starts from a learned potential's guess (PET-MAD or PET-OMat) where that lies near the starting structure, and from the starting structure too where the guess goes far. A few collinear magnetic orders are tried wherever a moment survives, and the relaxation keeps the starting symmetry unless such an order lowers it. All this is at 0 K, for perfectly ordered crystals, without zero-point energy, spin–orbit coupling, a Hubbard U or long-range dispersion forces. Here r²SCAN relaxes each crystal first and searches its magnetic orders. B3LYP then relaxes it again on a coarser k-mesh, and its energy is corrected to the usual mesh by the change that r²SCAN shows between the two. In HSE06, where we tested it, that leaves an error of about 2 meV per atom in an insulator, and up to 20 in a metal. Where both functionals give a crystal no moments and a gap of over 0.15 eV, and r²SCAN shows that the coarser mesh displaces its structure, that is corrected in the same way."}, "notes": ["B3LYP began from r²SCAN's result, and ran on a coarser k-mesh. Its energy is corrected to the usual mesh by the change that r²SCAN shows between the two, which in a metal leaves it uncertain by 5 to 20 meV per atom."], "structure": {"cell": {"a": 9.852}, "sites": [["La", "12a", 0.375, 0, 0.25], ["Te", "16c", 0.0735, 0.0735, 0.0735]], "relaxed_in": "B3LYP", "starting_structure": "a measured one from the Crystallography Open Database", "before_relaxation": {"space_group": "I-43d", "cell": {"a": 9.619}, "sites": [["La", "12a", 0.375, 0, 0.25], ["Te", "16c", 0.083, 0.083, 0.083]]}}, "values": {"volume_Å3_per_atom": 34.15, "density_g_per_cm3": 6.44, "formation_energy_eV_per_atom": -1.784, "band_gap_eV": 0.0, "magnetic_order": "none"}, "measured": ["Measured at an unlisted temperature: a = 9.619 Å (Inorganic Materials (USSR) 1, 943, 1965; COD 1537887). The relaxed volume is 7.4% larger. In the measured cell, the relaxed fractional coordinates put every atom within 0.16 Å of its measured place."], "notes_on_the_results": {"notes": ["Relaxed La₃Te₄: space group I-43d, 14 atoms in the primitive cell, 34.15 Å³ per atom, 6.44 g/cm³", "Neighbours: La has 8 Te (4 at 3.31 and 4 at 3.52 Å). Te has 6 La (3 at 3.31 and 3 at 3.52 Å).", "DFT ends in this structure both from the starting structure and from a learned potential's guess.", "Formation energy: −1.784 eV per atom, from double hcp La (space group P6_3/mmc) and trigonal Te (space group P3_121).", "Magnetism: no moments. No lower state with moments came from a search in r²SCAN. B3LYP wasn't started with opposed spins, with which it often opens a gap in a salt whose d levels are partly filled. So such a state may lie lower.", "r²SCAN had relaxed the crystal to 32.74 Å³ per atom.", "Band gap (B3LYP): none, so it is a metal."]}, "run_times": {"this_calculation": ["r²SCAN single point, 11 runs (14 atoms): from 10 s (5×5×5 k-mesh, light settings) to 26 s (6×6×6 k-mesh) on 4 vCPUs, summing to 3.1 min.", "r²SCAN single point, 4 runs (spin-polarised, light settings): from 22 s (14 atoms, 5×5×5 k-mesh) to 46 s (28 atoms, 54 k-points) on 16 vCPUs, summing to 2.2 min.", "r²SCAN relaxation (14 atoms, 5×5×5 k-mesh, 4 steps): 10 s on 16 vCPUs (AMD EPYC).", "r²SCAN relaxation (14 atoms, 32 k-points, 4 steps): 12 s on 4 vCPUs (AMD EPYC).", "r²SCAN+U single point, 11 runs (14 atoms): from 11 s (3×3×3 k-mesh, spin-polarised, light settings) to 32 s (128 k-points, spin-polarised, light settings) on 4 vCPUs, summing to 3.3 min.", "r²SCAN+U single point, 9 runs (spin-polarised): from 19 s (14 atoms, 5×5×5 k-mesh, light settings) to 3.6 min (28 atoms, 64 k-points, light settings) on 16 vCPUs, summing to 7.8 min.", "B3LYP relaxation (14 atoms, 3×3×3 k-mesh, 5 steps): 3.9 min on 16 vCPUs (AMD EPYC).", "Together these used 4.2 vCPU-hours."]}}